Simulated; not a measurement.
{"formula": "NbNi3Ga2", "space_group": "P4/mmm", "property": "orbital make-up of the electronic states", "method": {"name": "r²SCAN, with Löwdin's projections of the states", "program": "our DFT code", "known_error": "In our tests on 61 crystals, our DFT code and VASP agreed within 0.05 eV on a centre and 1 point on a share nine times in ten, but another choice of orbitals often changes a share by 10 to 60% of itself, and typically moves a centre by 0.1 eV, or by 0.3 for an early metal's d and 0.7 for a metal's p."}, "notes": ["Our DFT code projects the states on free atoms' orbitals, made orthogonal by Löwdin's method, and our own script averages over energy, so counts and shares are approximate.", "A shell's centre is the mean energy of the middle 80% of its filled states, over all its element's atoms, and its marks are the means around their 10% and 90% points. Its count includes its share of the bonds, so a formally empty shell has one too.", "Energies are from the Fermi level, and states are counted down to −12 eV, or −17 for Nb 4d, Ga 4s and Ga 4p. A shell may have gaps between its marks, so its centre is a mean and needn't be a level. Weight in a distant band can pull a mark far out, and the centre too.", "Densities of states are of both spins, and are converged to about 5%, except beside narrow peaks and in dips. Those at the Fermi level are averaged over about 0.1 eV, so beside a steep edge they take in its tail.", "The rest of the states lies in shells that aren't named, such as most elements' outer s, or in no orbital, as between the atoms. Most metals' empty p shells aren't projected on, so their neighbours' counts and shares take in part of that weight."], "structure": {"cell": {"a": 2.836, "c": 9.407}, "sites": [["Nb", "1a", 0, 0, 0], ["Ni", "1d", 0.5, 0.5, 0.5], ["Ni", "2h", 0.5, 0.5, 0.1951], ["Ga", "2g", 0, 0, 0.3426]], "relaxed_in": "r²SCAN", "starting_structure": "a calculated one from the Alexandria database"}, "values": {"filled_shells": {"Nb 4d": {"electrons_per_atom": 4.3, "centre_eV": -2.46, "lower_mark_eV": -4.5, "upper_mark_eV": -0.4}, "Ni 3d": {"electrons_per_atom": 8.9, "centre_eV": -2.3, "lower_mark_eV": -3.9, "upper_mark_eV": -1.0}, "Ga 4s": {"electrons_per_atom": 1.1, "centre_eV": -7.86, "lower_mark_eV": -11.0, "upper_mark_eV": -3.8}, "Ga 4p": {"electrons_per_atom": 2.5, "centre_eV": -4.71, "lower_mark_eV": -9.1, "upper_mark_eV": -1.4}}, "states_at_the_fermi_level_per_eV_per_atom": 0.68, "mean_states_per_eV_per_atom_in_ranges_from_the_fermi_level": {"−1.5 to 0 eV": 0.72, "−0.3 to 0 eV": 0.64, "0 to 0.3 eV": 0.72, "0 to 1.5 eV": 0.44}, "shares_at_the_fermi_level_percent": {"Ni 3d": 49, "Nb 4d": 28, "Ga 4p": 12, "Ga 4s": 2, "the rest": 8}, "states_at_the_fermi_level_per_eV_per_atom_of_its_element": {"Nb 4d": 1.16, "Ni 3d": 0.67, "Ga 4s": 0.05, "Ga 4p": 0.25}}, "ground_state": {"method": "r²SCAN", "program": "our DFT code", "energy_above_hull_meV_per_atom": 80, "magnetic_order": "none"}, "notes_on_the_results": {"notes": ["Within 1.5 eV of the Fermi level the density of states, per eV and atom and averaged over about 0.1 eV, is highest (1.33) at the lower end of that range. Within 1.5 eV of the Fermi level it is lowest (0.25) at the upper end of that range."]}, "run_times": {"this_property": ["Our DFT code, r²SCAN single point with density of states (6 atoms, 576 k-points, 3,703-point k-mesh for the density of states): 30 s on 4 vCPUs (AMD EPYC)."]}}